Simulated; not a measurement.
{"formula": "Ti6MoBi2", "space_group": "P-62m", "property": "magnetic ordering temperature, exchange couplings and magnons", "method": {"name": "r²SCAN linear response, with a classical Monte Carlo", "program": "The DFT code and UppASD 6.0.2"}, "notes": ["The spins are turned slightly, with all the electrons free to relax, and the energy is mapped on E = −Σ J e·e over pairs of unit vectors, so a positive J favours parallel spins.", "The response is on a k-mesh of 343 points, with 192 empty bands and a smearing of 0.1 eV.", "The model leaves out anisotropy, which can hold a collinear order against a small gain.", "The Curie–Weiss temperature is much rougher than an ordering temperature, and can have the wrong sign where couplings compete.", "A coupling's neighbours are the number of such pairs that an atom of its first site has, on average.", "An element's sites are numbered as they come in the structure.", "The values leave out spin–orbit coupling."], "caution": "Some of these results are doubtful; see the notes after them.", "structure": {"cell": {"a": 7.522, "c": 3.513}, "sites": [["Ti", "3f", 0.3805, 0, 0], ["Ti", "3g", 0.7552, 0, 0.5], ["Mo", "1a", 0, 0, 0], ["Bi", "2d", "1/3", "2/3", 0.5]], "relaxed_in": "r²SCAN", "starting_structure": "a calculated one from the Alexandria database"}, "values": {"neel_temperature_K": null, "mean_field_temperature_K": null, "curie_weiss_temperature_K": -76, "model_keeps_the_order": false, "magnon_bandwidth_meV": null, "mean_spins_with_what_they_induce_μB": {"Ti2": 0.46}, "chief_couplings": [{"pair": "Ti2–Ti2", "distance_Å": 3.19, "neighbours": 2, "spins": "parallel", "J_meV": -0.14}, {"pair": "Ti2–Ti2", "distance_Å": 3.51, "neighbours": 2, "spins": "opposed", "J_meV": -4.09}, {"pair": "Ti2–Ti2", "distance_Å": 4.74, "neighbours": 4, "spins": "opposed", "J_meV": -2.06}, {"pair": "Ti2–Ti2", "distance_Å": 5.02, "neighbours": 4, "spins": "parallel", "J_meV": 1.07}, {"pair": "Ti2–Ti2", "distance_Å": 6.13, "neighbours": 8, "spins": "opposed", "J_meV": -0.47}, {"pair": "Ti2–Ti2", "distance_Å": 7.03, "neighbours": 2, "spins": "parallel", "J_meV": -2.27}, {"pair": "Ti2–Ti2", "distance_Å": 7.52, "neighbours": 2, "spins": "parallel", "J_meV": 2.48}, {"pair": "Ti2–Ti2", "distance_Å": 7.52, "neighbours": 4, "spins": "parallel", "J_meV": 0.69}, {"pair": "Ti2–Ti2", "distance_Å": 8.3, "neighbours": 4, "spins": "opposed", "J_meV": -0.72}, {"pair": "Ti2–Ti2", "distance_Å": 8.3, "neighbours": 8, "spins": "opposed", "J_meV": -0.02}]}, "ground_state": {"method": "r²SCAN", "program": "dft", "energy_above_hull_meV_per_atom": 109, "magnetic_order": "antiferromagnetic"}, "notes_on_the_results": {"notes": ["With all its spins parallel, the crystal lies 4.0 meV per spin above this order in r²SCAN, which is far less than in the model. So its spins don't follow the model, and none of these values can be relied on.", "In this calculation it is a metal.", "All of one atom's couplings add up to: Ti2 +27.8 meV. In such a sum each counts as positive where it favours this order. The model fades them out between 7 and 14 Å, and each sum is of the faded ones, though the chief couplings are given whole. In the model, parallel spins lie 24 meV per spin above this order, with the structure held.", "Cooled in UppASD, the model ends in a spiral or canted state, 0.52 meV per spin below this order. That gain is 3.6% of the cooled state's energy. In that state the Ti2–Ti2 pairs at 7.03 Å that are parallel in this order have a mean cosine of +0.12, and the Ti2–Ti2 pairs at 10.29 Å that are parallel in this order have a mean cosine of +0.12.", "In a classical Monte Carlo (UppASD) the cooled state orders at 88 K, against 111 K in mean field. Since that state isn't the collinear order that was calculated, neither of its temperatures is given as a value. Couplings from small turns may not hold so far from the calculated order, so they suggest only that turning some spins would lower it. Moments this small change their size as they turn, which the model leaves out, so the temperatures may be wrong by a factor of two or more.", "The remaining notes are on the crystal's structure and ground state.", "Only some starts reach its moments, and DFT often gives such a metal moments that the real one lacks, so this one's may not be real."]}, "run_times": {"this_property": ["r²SCAN single point (18 atoms, 4×4×4 k-mesh, spin-polarised, light settings): 64 s on 4 vCPUs (Intel Xeon).", "r²SCAN single point with exchange couplings (18 atoms, 7×7×7 k-mesh, spin-polarised): 2.7 h on 16 vCPUs (Intel Xeon).", "UppASD, classical Heisenberg Monte Carlo temperature scan with the model's ground state (6 spins and 594 couplings per cell, supercells of some thousands of spins): 71 s on 16 vCPUs (Intel Xeon).", "Together these used 43 vCPU-hours."]}}